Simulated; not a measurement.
{"formula": "Li2ZrGeTe4", "space_group": "P2/m", "property": "band gap", "method": {"name": "HSE06, without phonons or spin–orbit coupling, but for the values that name the coupling", "program": "dft", "known_error": "In our tests on 27 semiconductors to which it gave under 1 eV, HSE06 missed the measured gap by 0.2 eV on average."}, "notes": ["The change that spin–orbit coupling makes to the gap is from HSE06 made self-consistent with it.", "Coordinates of k are in the reciprocal axes of the conventional cell."], "caution": "The crystal's structure or ground state is in some doubt; see the notes after the results.", "values": {"band_gap_eV": 0.14, "gap_type": "indirect", "valence_top_at": "zone-boundary point k = (0, 0.5, 0)", "conduction_bottom_at": "Γ", "least_direct_gap_eV": 0.64, "least_direct_gap_at": "zone-boundary point k = (0.5, 0, −0.5)", "band_gap_with_spin_orbit_eV": 0.12, "least_direct_gap_with_spin_orbit_eV": 0.56}, "structure": {"cell": {"a": 7.216, "b": 4.154, "c": 7.304, "beta": 108.73}, "sites": [["Li", "1a", 0, 0, 0], ["Li", "1f", 0, 0.5, 0.5], ["Zr", "1e", 0.5, 0.5, 0], ["Ge", "1g", 0.5, 0, 0.5], ["Te", "2m", 0.2587, 0, 0.7532], ["Te", "2n", 0.2569, 0.5, 0.2473]], "relaxed_in": "r²SCAN+rVV10", "starting_structure": "a calculated one from the Alexandria database"}, "ground_state": {"method": "r²SCAN+rVV10", "program": "dft", "energy_above_hull_meV_per_atom": 45, "band_gap_eV": 0.0, "band_gap_with_spin_orbit_eV": 0.0, "magnetic_order": "none"}, "notes_on_the_results": {"notes": ["The remaining notes are on the crystal's structure and ground state.", "The ground state's bands, in r²SCAN+rVV10, touch or overlap only slightly, and that functional can close a real gap."]}, "run_times": {"this_property": ["HSE06 single point with band energies, 4 runs (8 atoms): from 17 s (80 k-points, bands at 5 k-points) to 31 s (80 k-points, bands at 4 k-points) on 16 vCPUs, summing to 84 s.", "HSE06+SOC single point with band energies, 2 runs (8 atoms, 45 k-points): 99 s (bands at 7 k-points) and 3.0 min (bands at 2 k-points) on 16 vCPUs.", "Together these used 97 vCPU-minutes."]}}